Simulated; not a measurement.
{"formula": "Cd2SnO4", "space_group": "Pbam", "property": "relaxed structure and formation energy", "method": {"name": "r²SCAN", "program": "dft", "known_error": "On oxides and halides in our tests, it missed measured formation enthalpies by 0.07 eV per atom and volumes by 1% on average. Its competing phases and elements may have used any of our builds. Put on one zero, their energies agreed within 0.13 meV per atom in nine of ten, but about one magnetic run in fifty ended in another state."}, "notes": ["The values with spin–orbit coupling rest on a further run, with no atom moved. All the others leave it out.", "The hull is built from a list of measured and predicted phases of these elements, in the same method. Most of those were relaxed by a learned potential and then loosely by DFT, which in a few left the potential's cell as it was.", "A label such as O1 counts that element's sites, in the structure's order.", "The formation energy is relative to hcp Cd, grey Sn and O₂ molecules.", "The gap of an oxide of Zn, Cd, In or tetravalent Sn in r²SCAN is often half the real one."], "structure": {"cell": {"a": 5.586, "b": 9.935, "c": 3.2}, "sites": [["Cd", "4g", 0.06, 0.3233, 0], ["Sn", "2b", 0, 0, 0.5], ["O", "4g", 0.2343, 0.0408, 0], ["O", "4h", 0.1361, 0.8082, 0.5]], "relaxed_in": "r²SCAN", "before_relaxation": {"source": "a measured one from the Crystallography Open Database", "space_group": "Pbam", "cell": {"a": 5.546, "b": 9.888, "c": 3.193}, "sites": [["Cd", "4g", 0.058, 0.32, 0], ["Sn", "2b", 0, 0, 0.5], ["O", "4g", 0.21, 0.05, 0], ["O", "4h", 0.13, 0.81, 0.5]]}}, "values": {"formation_energy_eV_per_atom": -1.549, "energy_above_hull_meV_per_atom": 0, "cohesive_energy_eV_per_atom": 3.94, "band_gap_eV": 1.13, "gap_is_direct": false, "least_direct_gap_eV": 1.15, "density_g_per_cm3": 7.62, "volume_Å3_per_atom": 12.68, "magnetic_order": "none", "formation_energy_with_spin_orbit_eV_per_atom": -1.544, "band_gap_with_spin_orbit_eV": 1.13, "least_direct_gap_with_spin_orbit_eV": 1.15, "dimensions_of_bonding": 3, "is_polar": false, "nearest_neighbours_Å": {"Sn–O": 2.05, "Cd–O": 2.27}, "neighbours": {"Cd": "7 O (6 at 2.27 to 2.45 and 1 at 2.97 Å)", "Sn": "6 O (2 at 2.05 and 4 at 2.11 Å) [SnO₆ octahedron, angles 81 to 99°]", "O1": "2 Sn at 2.11 Å and 3 Cd (1 at 2.27, 1 at 2.45 and 1 at 2.97 Å)", "O2": "1 Sn at 2.05 Å and 4 Cd at 2.34 Å"}, "shortest_distances_of_other_pairs_Å": {"Cd–Cd": 3.15, "Sn–Sn": 3.2, "Cd–Sn": 3.42}, "lowest_mixture_of_other_formulas": [{"formula": "CdSnO3", "space_group": "R-3", "share_of_atoms": 0.714, "formation_energy_eV_per_atom": -1.644, "structure_is_from": "the Materials Project"}, {"formula": "CdO", "space_group": "Fm-3m", "share_of_atoms": 0.286, "formation_energy_eV_per_atom": -1.257, "structure_is_from": "the Materials Project"}], "energy_above_that_mixture_meV_per_atom": -16}, "measured": ["Measured at an unlisted temperature: a = 5.546 Å, b = 9.888 Å and c = 3.193 Å (Trömel, Zeitschrift für anorganische und allgemeine Chemie 371, 237, 1969; COD 1522049). The relaxed volume is 1.4% larger. In the measured cell, the relaxed fractional coordinates put every atom within 0.17 Å of its measured place.", "Measured: volume 12.51 Å³/atom (diffraction)."], "notes_on_the_results": {"notes": ["DFT reaches this structure both by itself and after a learned potential has taken the relaxation's first steps. No distortion of lower symmetry was looked for, except any that an order of spins or orbitals brings, so the crystal may be unstable against one.", "Through its 7 O, Cd shares faces with 2 Cd, edges with 3 Cd and 4 Sn, and corners with 6 Cd and 2 Sn. Through its 6 O, Sn shares edges with 8 Cd and 2 Sn, and corners with 4 Cd.", "Another structure of this formula, one from Alexandria in space group P4_122, lies 6 meV per atom above the crystal.", "The relaxed crystal is itself among the listed phases, one from the Materials Project, and the Materials Project or the COD lists a sample in its space group.", "No moments survive from a start with parallel spins.", "The band gap is indirect, from the zone-boundary point k = (0, 0, 0.5) to Γ. The least direct gap lies at Γ. Here k is in the reciprocal axes of the conventional cell."]}, "run_times": {"relaxation_and_ground_state": ["r²SCAN single point (14 atoms, 60 k-points, spin-polarised): 15 s on 16 vCPUs (Intel Xeon).", "r²SCAN single point, 3 runs (14 atoms): from 5 s (36 k-points) to 9 s (216 k-points) on 4 vCPUs, summing to 22 s.", "r²SCAN relaxation (14 atoms, 60 k-points, 5 steps): 4 s on 16 vCPUs (AMD EPYC).", "r²SCAN relaxation (14 atoms, 36 k-points, 6 steps): 10 s on 4 vCPUs (AMD EPYC 9R14).", "r²SCAN single point with band energies, 3 runs (14 atoms, 60 k-points): from 6 s (bands at 10 k-points) to 16 s (bands at 90 k-points) on 4 vCPUs (Intel Xeon 6975P-C), summing to 29 s.", "r²SCAN+SOC single point with band energies (14 atoms, 36 k-points, bands at 12 k-points): 20 s on 4 vCPUs (Intel Xeon 6975P-C).", "Together these used 10 vCPU-minutes."]}}